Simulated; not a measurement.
{"formula": "CuRh5S8", "space_group": "F-43m", "property": "Bader charges", "method": {"name": "r²SCAN, with Bader's analysis of the density", "program": "our DFT code", "known_error": "In our tests on over 100 crystals, our DFT code's and VASP's mean charges of an element differed by 0.01 e in the median, and by about 0.3 e at most, in perchlorates, where our DFT code's match a calculation with all the electrons."}, "notes": ["Sites are numbered by element in the order of the structure's list, and are given only where an element's atoms differ by 0.05 e or more.", "A Bader charge is not an oxidation state: in a salt it's usually smaller, and in an alloy it also counts how the atoms share the space.", "Our own script averages the atoms' charges, and gives any maximum of the density on a bond between two like atoms of a non-metal or metalloid to those atoms.", "Electrons between the atoms, as in an electride, count as an atom's unless the density has a maximum there.", "The remaining notes are on the crystal's structure and ground state.", "r²SCAN can give a metal moments that are too large, or that the real one lacks, and can choose the wrong order."], "caution": "The crystal's structure or ground state is in some doubt; see the notes after the results.", "structure": {"cell": {"a": 9.829}, "sites": [["Cu", "4a", 0, 0, 0], ["Rh", "4c", 0.25, 0.25, 0.25], ["Rh", "16e", 0.626, 0.626, 0.626], ["S", "16e", 0.3846, 0.3846, 0.3846], ["S", "16e", 0.866, 0.866, 0.866]], "relaxed_in": "r²SCAN", "starting_structure": "a calculated one from the Alexandria database"}, "values": {"mean_charges_e": {"Cu": 0.6, "Rh": 0.58, "S": -0.44}, "charges_of_unlike_sites_e": {"Rh1": 0.46, "Rh2": 0.61, "S1": -0.41, "S2": -0.47}, "mean_basin_volumes_Å3": {"Cu": 13.9, "Rh": 14.8, "S": 18.7}}, "ground_state": {"method": "r²SCAN", "program": "our DFT code", "energy_above_hull_meV_per_atom": 40, "magnetic_order": "antiferromagnetic", "kind_of_order_is_decided_in_this_method": false}, "notes_on_the_results": {"notes": ["The remaining notes are on the crystal's structure and ground state.", "The magnetic order is undecided, since the lowest states are too close to rank with confidence.", "The Rh ions lie on a symmetry axis and, by a rough count from the net moment, may have their d level partly filled. Uniform strains that split it led to no clearly lower state, but no run started from a Jahn–Teller distortion that alternates from ion to ion. So r²SCAN could have missed a gap that needs such a distortion, or an order of the orbitals or charges.", "The ground state leaves out spin–orbit coupling, which is strong on Rh, and can change or remove the moments, and with them the order and any gap."]}, "run_times": {"this_property": ["Our DFT code, r²SCAN single point with Bader charges (28 atoms, 216 k-points, spin-polarised): 66 s on 16 vCPUs (AMD EPYC)."]}}